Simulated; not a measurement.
{"formula": "C11H9BrN2O2", "space_group": "P-1", "property": "refractive index and optical absorption", "method": {"name": "r²SCAN+rVV10 by independent particles, moved to HSE06's gap, without excitons, local fields, phonons or spin–orbit coupling", "program": "dft", "known_error": "In our tests on three crystals of molecules or rare-gas atoms the refractive index was 6 to 9% too high, partly because their relaxed cells are denser than the measured ones."}, "notes": ["Local fields, which are strong in a molecule or a molecular ion, would lower the index most along its bonds, and can halve the birefringence, though they hardly changed a carbonate's.", "The onsets rest on HSE06's gap, which is too narrow in such crystals, and leave out excitons, which lower a real edge and so take back much of that error, or reverse it. In our two tests, that gap lay 0.3 and 0.4 eV above the measured edge of absorption.", "Coordinates of k are in the reciprocal axes of the conventional cell.", "The remaining notes are on the crystal's structure and ground state.", "In a crystal of molecules, the gap in r²SCAN+rVV10 was typically 35 to 45% narrower than by G₀W₀ in our tests."], "structure": {"cell": {"a": 5.205, "b": 10.125, "c": 11.05, "alpha": 70.28, "beta": 75.69, "gamma": 75.5}, "sites": [["C", "2i", 0.0008, 0.2071, 0.408], ["C", "2i", 0.0789, 0.5003, 0.7615], ["C", "2i", 0.0962, 0.4452, 0.3384], ["C", "2i", 0.1348, 0.3056, 0.4192], ["C", "2i", 0.2155, 0.9388, 0.1663], ["C", "2i", 0.2411, 0.0775, 0.0913], ["C", "2i", 0.3045, 0.2651, 0.5186], ["C", "2i", 0.354, 0.8652, 0.269], ["C", "2i", 0.4141, 0.1404, 0.1222], ["C", "2i", 0.4444, 0.9285, 0.7766], ["C", "2i", 0.4751, 0.0678, 0.7013], ["H", "2i", 0.0321, 0.5572, 0.1461], ["H", "2i", 0.0831, 0.8856, 0.1447], ["H", "2i", 0.1518, 0.5847, 0.7758], ["H", "2i", 0.1329, 0.134, 0.0112], ["H", "2i", 0.251, 0.4237, 0.731], ["H", "2i", 0.2263, 0.0627, 0.5863], ["H", "2i", 0.3231, 0.4868, 0.4226], ["H", "2i", 0.3117, 0.8764, 0.7546], ["H", "2i", 0.3275, 0.7582, 0.3251], ["O", "2i", 0.214, 0.5399, 0.3486], ["O", "2i", 0.4187, 0.3562, 0.527], ["N", "2i", 0.1079, 0.8766, 0.5983], ["N", "2i", 0.3272, 0.13, 0.5992], ["Br", "2i", 0.4665, 0.3286, 0.0208]], "relaxed_in": "r²SCAN+rVV10", "starting_structure": "a measured one from the Crystallography Open Database"}, "values": {"refractive_index_at_long_wavelengths": 1.83, "electronic_permittivity": 3.34, "refractive_index_at_589_nm": 1.89, "refractive_index_at_589_nm_by_polarisation": {"at 52° from c": 1.51, "at 34° from a": 1.96, "at 40° from b": 2.15}, "birefringence_at_long_wavelengths": 0.544, "birefringence_at_589_nm": 0.634, "abbe_number": 17, "onset_of_direct_absorption_at_1_per_μm_eV": 3.93, "onset_above_band_gap_eV": 0.02, "onset_of_direct_absorption_at_10_per_μm_eV": 4.11, "direct_absorption_at_589_nm_per_μm": 0, "efficiency_of_an_ideal_solar_cell_0.5_μm_thick_by_direct_absorption_percent": 0.1}, "ground_state": {"method": "r²SCAN+rVV10", "program": "dft", "energy_above_hull_meV_per_atom": 278, "magnetic_order": "none"}, "notes_on_the_results": {"notes": ["Every transition is moved up by 0.74 eV, which makes the least direct gap 3.92 eV, as in HSE06. That is also its band gap, to within 0.02 eV.", "The transition across r²SCAN+rVV10's least direct gap, at the zone-boundary point k = (0.5, 0, 0), is forbidden or nearly so: its Kane energy 2|p|²/m is under 0.01 eV. The first transition at that point whose mean Kane energy is 1 eV or more lies 0.23 eV higher.", "Some polarisation reaches 1 per μm at 3.92 eV, and at 4.73 eV all of them do, a spread of 0.81 eV. The first polarisation lies at 53° from b and the last at 50° from a, 83° apart.", "Up to 11 eV, the mean ε₂, smoothed by 0.1 eV, has 7 peaks, of which the lowest in energy and the most prominent are 5.3 at 4.3 eV, 3.2 at 5.9 eV, 2.9 at 7.1 eV and 2.4 at 8.7 eV.", "The remaining notes are on the crystal's structure and ground state.", "Its volume ends 7% smaller than in the measured structure from which it began. The calculation leaves out thermal and zero-point expansion."]}, "run_times": {"this_property": ["HSE06 single point with band energies (50 atoms, 12 k-points, bands at 5 k-points): 31 s on 16 vCPUs (AMD EPYC).", "r²SCAN+rVV10 single point with independent-particle optics (50 atoms, 36 k-points, 18-point k-mesh for the optics, 206 bands, k·p interpolation between the k-points): 44 s on 16 vCPUs (AMD EPYC).", "r²SCAN+rVV10 single point with independent-particle optics (50 atoms, 36 k-points, 1 k-point for the optics, 71 empty bands): 32 s on 16 vCPUs (AMD EPYC).", "Together these used 29 vCPU-minutes."]}}